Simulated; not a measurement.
{"property": "adsorption energy", "adsorbate": "AlCl3", "adsorbate_name": "aluminium trichloride", "adsorbate_formula": "AlCl3", "surface": "bare Cu₂O(111)", "series": ["Adsorption of the methylaluminium chlorides on bare Cu₂O(111), changing the number of Cl", "Adsorption of compounds of Al on bare Cu₂O(111), changing the ligands", "Adsorption of AlCl3 on bare oxides, changing the oxide"], "definition": "The energy of the slab with one adsorbate, less those of the relaxed clean slab and the free adsorbate, so that a negative one means binding. It has no zero-point, thermal or spin–orbit term.", "method": "Plane-wave PAW DFT, with a dipole correction and Gaussian smearing of 0.01 eV, extrapolated to none. r²SCAN+rVV10 relaxed the slabs at a cutoff of 570 eV with the Γ point. rev-vdW-DF2, RPBE-D3, HSE06-D3 and ωB97M-V are self-consistent single points on those structures, at 510 eV (570 for ωB97M-V). D3 is the dftd3 library's, with zero damping for RPBE and Becke–Johnson damping for HSE06. The free adsorbate is in a box, at Γ. The DFT code's cutoffs are the middle of a smooth edge, and its single points have its search for lower electronic states. The slab's runs have no spin, and that with the adsorbate was tested for a magnetic state.", "slab": "The slab was cut from the bulk crystal, with 4 trilayers, of which the lowest 2 are held. Its back is bare and relaxed. Its cell has 32 O and 64 Cu, and one adsorbate on one side, which is 0.81 per nm².", "search": "The learned potential PET-MAD with D3 and another learned potential proposed poses from 208 starts and 48 further moves. DFT took a few steps in 10 trials, and went on to relax 4. The search was for the whole molecule, and didn't look for its reactions, whose products may lie much lower. Starts were put in contact, so a barrier may lie between the gas and a structure here.", "known_errors": "Against 25 measured energies of small molecules on bare MgO, TiO₂ and ZnO, r²SCAN+rVV10 passed our check. It missed them by 0.12 eV on average (20% of their mean), always binding too strongly, and changes between like cases by 0.08 eV (23%). The other methods' errors in the energies were 9% in rev-vdW-DF2, 17% in RPBE-D3, 24% in HSE06-D3 and 19% in ωB97M-V. None of those adsorbates had Al or Cl, so this case counts as unchecked. In 76 adsorptions of molecules on silicon and, less often, its oxide and nitride, mostly weak ones, the mean differences from our values corrected to CCSD(T) were 8% (0.05 eV) for r²SCAN+rVV10, 10% for rev-vdW-DF2, 12% for ωB97M-V, 15% for RPBE-D3 and 17% for HSE06-D3. In 70 random cases, two searches that were at least as thorough as this one differed by over 0.05 eV in five (by up to 1.2 eV, or about 50%), and in a sixth only one of them found a minimum with the molecule whole. So a lower structure is missed in a few per cent or more. In 25 cases, 1.3 to 2 times the area moved the energy by 0.02 eV on average (1%), and 0.19 at most. In 27 cases on nine crystalline faces, a slab half as thick again moved it by 0.01 eV on average (1%) and 0.08 at most, but on rutile TiO₂(110) the thickness moved it by up to 0.3 eV (12%).", "notes": ["This is the stoichiometric face, whose singly bonded Cu have sunk sideways, 1.6 Å from their sites, and move easily. A face without them may be more stable, and wasn't tried.", "The energies count from a single molecule, but its vapour can be largely dimers or larger clusters, from which it would bind less strongly.", "The energies here count from a higher, metastable form."], "doubts": ["Some of these results are doubtful; see the notes after them."], "adsorption_energy_eV": {"r²SCAN+rVV10": -3.43, "rev-vdW-DF2": -3.1, "RPBE-D3": -3.04, "HSE06-D3": -3.93, "ωB97M-V": -3.89}, "agreement": "The 5 functionals agree on the sign. They span 0.89 eV, or 26% of r²SCAN+rVV10's value.", "the_same_from_half_of_Al2Cl6_eV": {"r²SCAN+rVV10": -2.71, "rev-vdW-DF2": -2.47, "RPBE-D3": -2.47, "HSE06-D3": -3.22, "ωB97M-V": -3.21}, "log10_of_the_desorption_rate_per_s": {"about": "Only an estimate, which takes the binding energy for the barrier. Its prefactor of 1e16 per second is assumed, and could be off by two or three powers of ten. Each 0.1 eV of error in the energy is about another, and r²SCAN+rVV10 mostly binds too strongly, so the true rate is probably higher, and may lie outside the range. A reaction may come first.", "150 °C": {"r²SCAN+rVV10": -25, "range_over_the_functionals": [-31, -20]}, "300 °C": {"r²SCAN+rVV10": -14, "range_over_the_functionals": [-19, -11]}}, "in_r²SCAN+rVV10": {"geometry": {"about": "A bond here is a distance within 0.4 Å of the sum of two covalent radii, or 0.3 Å with H.", "binding": "2 of its Cl are each bonded to 1 Cu of the surface; its Al is bonded to 1 O of the surface.", "bonds_to_the_surface": {"adsorbate Cl (which had bonds to 1 Al) to surface Cu (which had bonds to 1 O)": {"ang": [2.21, 2.22], "bond_index_ICOBI": [0.3, 0.3]}, "adsorbate Al (which had bonds to 3 Cl) to surface O (which had bonds to 3 Cu)": {"ang": [1.75], "bond_index_ICOBI": [0.6]}}, "height_of_its_lowest_Al_over_the_outermost_O_ang": 1.47, "its_most_changed_bonds_free_and_adsorbed_ang": {"Al–Cl": [[2.066, 2.226], [2.066, 2.22], [2.066, 2.083]]}, "angles_free_and_adsorbed_deg": {"at its bonded Al": [[120.0, 120.0, 120.0], [110.8, 111.3, 112.9]]}, "largest_move_in_the_slab_but_for_H_ang": {"Cu": 1.89}, "shortest_distance_to_its_periodic_images_ang": 8.27}, "parts_of_the_energy_eV": {"straining_the_slab": 1.07, "straining_the_adsorbate": 0.94, "joining_the_two_in_those_shapes": -5.44}, "rVV10's_term_within_the_whole_eV": -0.38, "bader_charges_e": {"net_on_the_adsorbate's_atoms": 0.22, "at_its_closest_bonds_before_and_after": {"adsorbate Cl (which had bonds to 1 Al)": [-0.81, -0.73], "surface Cu (which had bonds to 1 O)": [0.32, 0.54], "adsorbate Al (which had bonds to 3 Cl)": [2.44, 2.49], "surface O (which had bonds to 3 Cu)": [-1.08, -1.4]}}, "dipole_of_the_free_adsorbate_debye": 0.0, "shift_of_the_vacuum_level_on_adsorption_eV": 0.09, "vibrations": {"about": "Harmonic and unscaled. The slab is fixed but for atoms bonded to the adsorbate (unless 6.5 or more times as heavy as their partner), so some modes are partly the slab's. The zero-point change is with all of it fixed. The adsorbed list has only modes with over 12% of their kinetic energy on the adsorbate, so it may lack the Al–O stretching against the surface, in which mostly the slab's lighter atom moves. Modes against the surface are rough, and those under 100 cm⁻¹ aren't listed.", "free_per_cm": [626, 624, 385, 200, 146, 145], "adsorbed_per_cm": [759, 551, 450, 417, 361, 312, 302, 226, 170, 166, 157, 139, 103], "change_of_zero_point_energy_on_adsorption_eV": 0.04}, "other_relaxed_structures": [{"binding": "Its Al is bonded to 1 O of the surface; 3 of its Cl are each bonded to 1 Cu of the surface.", "closest_bonds": ["adsorbate Al (which had bonds to 3 Cl) to surface O (which had bonds to 3 Cu), 1.74 Å", "adsorbate Cl (which had bonds to 1 Al) to surface Cu (which had bonds to 1 O), 2.27 Å"], "energy_from_the_same_zero_eV": -3.23}], "structure": {"about": "In Å, from the slab's nearest atom, with z along the outward normal.", "cell_ang": [[11.965, 0.0, 0.0], [-5.982, 10.362, 0.0], [0.0, 0.0, 30.0]], "adsorbate": ["Al 0.04 0.52 1.67", "Cl 1.97 1.61 1.79", "Cl -0.05 -0.98 3.12", "Cl -1.72 1.86 1.80"], "nearest_atoms_of_the_slab": ["O 0.00 0.00 0.00", "Cu -2.38 1.83 -0.31", "Cu 2.72 1.56 -0.30", "Cu 0.19 1.69 -0.95", "Cu 1.49 -0.90 -0.65", "Cu -1.34 -1.12 -0.60", "Cu -1.35 4.43 -0.45", "Cu 1.97 4.15 -0.53", "O -2.87 5.02 0.33", "O 0.25 3.59 -0.86", "O 3.52 4.66 0.26", "Cu -4.16 3.99 -0.37"]}}, "orbital_levels_from_the_vacuum_eV": {"about": "A thin slab's edges differ from a thick crystal's, and may be those of either face. An empty level within 1.2 eV of the vacuum is left out.", "r²SCAN+rVV10": {"clean_slab_over_the_whole_zone": {"highest_filled": -5.16, "lowest_empty": -4.29}, "free_adsorbate": {"highest_filled": -8.32, "lowest_empty": -1.8}, "with_the_adsorbate_on_the_mesh": {"highest_filled": -5.27, "lowest_empty": -4.34, "shares_of_those_on_the_adsorbate": [0.0, 0.0]}}, "HSE06": {"clean_slab_over_the_whole_zone": {"highest_filled": -5.8, "lowest_empty": -3.76}, "free_adsorbate": {"highest_filled": -9.01, "lowest_empty": -1.85}, "with_the_adsorbate_on_the_mesh": {"highest_filled": -5.94, "lowest_empty": -3.86, "shares_of_those_on_the_adsorbate": [0.0, 0.0]}}}, "notes_on_the_results": {"doubts": ["An atom of the slab more than 5 Å from the adsorbate moved by 1.7 Å, so the value may depend on the size of the cell."]}, "runs_below": "They are those on the slab with its adsorbate, and any that ran out of memory. The references' had like inputs, and are left out with their warnings. The first steps were stopped after six on purpose, which the DFT code can call a failure.", "run_times": ["relaxations with a learned potential, and not DFT (100 atoms): 24 s on one shared H100.", "search for poses with the learned potential PET-MAD-S 1.6.0 and D3 (100 atoms): 696 s on 16 vCPUs (AMD EPYC).", "r²SCAN+rVV10 first steps from several poses in the DFT code, 3 runs (100 atoms): 233 to 487 s each on 8 vCPUs (AMD EPYC).", "r²SCAN+rVV10 relaxation, 3 runs (100 atoms): 71 to 222 s each on 8 vCPUs (AMD EPYC, Intel Xeon).", "r²SCAN+rVV10 forces at displaced structures, for vibrations, in the DFT code (100 atoms): 1,475 s on 8 vCPUs (AMD EPYC).", "r²SCAN+rVV10 single point, 3 runs (100 atoms): 203 to 268 s each on 8 vCPUs (AMD EPYC).", "rev-vdW-DF2 and RPBE single points (100 atoms): 43 s on 8 vCPUs (AMD EPYC).", "HSE06 single point (100 atoms): 20 s on one H200.", "ωB97M-V single point (100 atoms): 27 s on one H200."]}